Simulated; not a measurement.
{"formula": "Ba2RuPdGa6", "space_group": "R-3m", "property": "plasma frequency and Fermi velocity", "method": {"name": "r²SCAN", "program": "The DFT code and BoltzTraP2 26.3.1", "known_error": "In our tests on 28 metals, its plasma frequencies missed the measured ones by 13% in the median and were mostly too high, most of all in the magnets Fe and FeSn, at 1.7 and 2.6 times the measured."}, "notes": ["BoltzTraP2 interpolated the bands from 288 irreducible k-points. The sums over the Fermi surface are at 300 K, without spin–orbit coupling. The plasma frequency is Drude's, unscreened. All electrons are taken to have one mean free path λ, which isn't calculated. Correlations that make electrons heavier are left out."], "structure": {"cell": {"a": 6.612, "c": 17.692}, "sites": [["Ba", "6c", 0, 0, 0.2104], ["Ru", "3a", 0, 0, 0], ["Pd", "3b", 0, 0, 0.5], ["Ga", "18h", 0.1374, 0.8626, 0.6127]], "relaxed_in": "r²SCAN", "starting_structure": "a calculated one from the Alexandria database"}, "values": {"plasma_frequency_eV": 2.73, "rms_fermi_velocity_1e5_m_per_s": 4.02, "resistivity_times_mean_free_path_1e-16_ohm_m2": 27.6, "lowest_plasma_frequency_eV": 2.46, "highest_plasma_frequency_eV": 2.85, "resistivity_times_mean_free_path_along_best_axis_1e-16_ohm_m2": 25.5, "resistivity_times_mean_free_path_along_worst_axis_1e-16_ohm_m2": 32.9}, "ground_state": {"method": "r²SCAN", "program": "dft", "energy_above_hull_meV_per_atom": 50, "magnetic_order": "none"}, "notes_on_the_results": {"notes": ["The plasma frequency is 2.85 eV in the ab plane and 2.46 along c, with a root mean square of 2.73. On their own k-mesh, these sums have 0.39 states per eV and atom at the Fermi level.", "The resistivity times λ is 25.5 × 10⁻¹⁶ Ω m² in the ab plane and 32.9 along c, with a harmonic mean of 27.6."]}, "run_times": {"this_property": ["r²SCAN single point with band energies (10 atoms, 6×6×6 k-mesh, bands at 44 k-points): 15 s on 4 vCPUs (AMD EPYC).", "r²SCAN single point with band energies, 4 runs (10 atoms, 6×6×6 k-mesh): from 11 s (bands at 111 k-points) to 26 s (bands at 320 k-points) on 16 vCPUs (AMD EPYC), summing to 71 s.", "BoltzTraP2, band interpolation and Boltzmann transport, 3 runs (10 atoms, 4 bands): from 3 s (44 irreducible k-points) to 4 s (288 irreducible k-points) on 4 vCPUs (AMD EPYC), summing to 10 s.", "Together these used 21 vCPU-minutes."]}}